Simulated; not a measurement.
{"what": "The passage of one Co atom through graphene with a single C vacancy.", "series": ["Metals through graphene with a single C vacancy (the metal changes)", "Co through graphene with a single C vacancy, under biaxial tension (the strain changes)", "Co through openings in graphene (the opening changes)"], "method": "Plane-wave PAW DFT in our DFT code, with a smooth cutoff about 510 eV, Gaussian smearing of 0.05 eV, a dipole correction and a search for lower electronic states at each minimum and top. Structures, and every value that names no other method, are from r²SCAN+rVV10 on a shifted 2×2 k-mesh, at its own lattice constant. The values of HSE06+rVV10, rev-vdW-DF2, RPBE are single points at those structures, and not their own minima or saddles. HSE06's rVV10 has our DFT code's own fitted damping. RPBE has no dispersion. Each value under energies includes the change that r²SCAN+rVV10 gave on a shifted 4×4 k-mesh. The periodic cell is neutral, with one guest, and the sheet free-standing, with no substrate, metal film or field. Energies are static, with no zero-point or thermal terms, and with collinear spin and no spin–orbit coupling.", "search": "The learned potential PET-MAD-S 1.6 proposed the structures: it dropped the atom on up to ten spots of each face (or of one, where they're alike) and put it at 16 random places in the sheet, all within 2.3 Å of the defect's middle, and relaxed 13 ways through, of which 1 had its minima relaxed in DFT. The minima and tops given here were then relaxed in r²SCAN+rVV10, with every atom free and the cell fixed, the tops by a climbing elastic band. The atom was also dropped into the widest channel in r²SCAN+rVV10 itself. The path is the lowest over all those hops, which may be joined through copies by symmetry. Hops that looked far lower than the highest weren't climbed. No path was tried on which the atom stays behind in place of one of the sheet's, so a lower route may exist.", "lab_check": "The barriers are unchecked, as we found no measured one for a metal's passage through a known opening. Against related measurements, mostly on supported sheets or bulk crystals, r²SCAN+rVV10 missed two of our marks. Taking a top under the free atom's energy plus 0.3 eV as passable, it gave 4 of 5 reported outcomes (3 of them inferred with DFT's help), but not the only one that was blocked, Au at bilayer silica. For K on graphene it gave a binding 46% (0.46 eV) stronger, and a height just over 7% lower, than those on graphite, against marks of 25% and 7%. It met our marks on 6 bond lengths in graphene's holes (1.2% off on average; 4 are EXAFS fits of N-doped carbon powders) and on adatoms' sites and magnetism (5 of 6 right, but not Co's site).", "known_errors": "The search can miss a lower path or minimum. A second one, with other random starts and twice the effort, moved 5 of 58 random cases' barriers by over 0.1 eV: one down by 0.4 eV (53%), and four up by 8 to 14%. Another learned potential led DFT to a barrier over 0.1 eV lower in 2 of 27 (by 4 to 5%), and to such a deeper minimum in 1 of 28 (by 7% of its binding). Cells about twice as large moved 10 barriers by 0.05 eV on average (1.5% of their mean, but 45% of the smallest), and their binding energies by up to 7%, though the cases that depend most on the k-mesh weren't among them. In 4 cases VASP, on the same structures, differed by up to 0.02 eV in the barrier (at most 8%) and up to 0.13 eV in the binding energy (29% of that one).", "definitions": "A minimum counts if the guest has pulled none of the sheet's atoms from its place and lies within 3.1 Å of the defect's axis, or else only where no other was found. A landing is the lowest such one that an atom dropped from that side relaxed into, which can lie within the sheet, or at which the proposed paths stopped at over 0.5 Å from the middle on that side, if the way from there has the same top. A barrier is the path's top over that landing, so it leaves out the energy to get away again afterwards. The binding energy is the free atom's and the empty sheet's, less that of the deepest minimum that counts, which needn't lie on the path. A height is over the sheet's middle plane, as that lies about the atom. The solid metal is hcp Co.", "empty_sheet": {"cell": "C71", "unstrained_lattice_constant_A": 2.455, "faces_are_alike": true, "widest_straight_channel_radius_to_the_nuclei_A": 1.4, "buckling_A": 0.01, "cell_moment_muB": {"r²SCAN+rVV10": 2.0, "HSE06+rVV10": 2.0, "rev-vdW-DF2": 1.87, "RPBE": 1.96}, "work_function_of_the_upper_face_eV": 4.51, "about": "This is the lowest form that was found from starts near the plain cut. One whose atoms have hopped to other sites could be lower.", "largest_move_as_the_opening_relaxed_A": 0.2}, "free_atom_moment_muB": {"r²SCAN+rVV10": 3.0, "HSE06+rVV10": 3.0, "rev-vdW-DF2": 3.0, "RPBE": 3.0}, "outcome": "In r²SCAN+rVV10 the opening holds the atom 6.3 eV more tightly than the perfect sheet does, so getting away costs more than passing.", "energies": {"barrier_from_above_eV": {"r²SCAN+rVV10": 2.78, "HSE06+rVV10": 3.08, "rev-vdW-DF2": 2.66, "RPBE": 2.87}, "binding_energy_eV": {"r²SCAN+rVV10": 7.18, "HSE06+rVV10": 6.16, "rev-vdW-DF2": 7.58, "RPBE": 6.67}, "top_over_the_free_atom_eV": {"r²SCAN+rVV10": -4.4, "HSE06+rVV10": -3.08, "rev-vdW-DF2": -4.93, "RPBE": -3.8}, "deepest_minimum_over_the_solid_metal_eV": {"r²SCAN+rVV10": -2.28}, "top_over_the_solid_metal_eV": {"r²SCAN+rVV10": 0.5}, "deepest_minimum_over_an_adatom_on_the_perfect_sheet_eV": {"r²SCAN+rVV10": -6.35, "HSE06+rVV10": -5.89, "rev-vdW-DF2": -6.8, "RPBE": -6.53}, "top_over_an_adatom_on_the_perfect_sheet_eV": {"r²SCAN+rVV10": -3.57, "HSE06+rVV10": -2.81, "rev-vdW-DF2": -4.15, "RPBE": -3.67}}, "agreement": {"barrier_from_above": "The 4 functionals span 0.42 eV (15% of r²SCAN+rVV10's value), and agree on the sign.", "binding_energy": "The 4 functionals span 1.42 eV (20% of r²SCAN+rVV10's value), and agree on the sign.", "top_over_the_free_atom": "The 4 functionals span 1.85 eV (42% of r²SCAN+rVV10's value), and agree on the sign."}, "rates": {"about": "log₁₀ of the passages a second of an atom at the upper landing, by Arrhenius's law with an assumed, and not calculated, attempt frequency of 10¹³ per second. It leaves out getting away on the far side, and the atom's leaving by easier ways.", "at_100_C": {"r²SCAN+rVV10": -24.5, "HSE06+rVV10": -28.6, "rev-vdW-DF2": -22.9, "RPBE": -25.8, "spread_in_decades": 5.7}, "at_400_C": {"r²SCAN+rVV10": -7.8, "HSE06+rVV10": -10.1, "rev-vdW-DF2": -6.9, "RPBE": -8.5, "spread_in_decades": 3.1}}, "landing_from_above": {"height_A": 1.05, "nearest_neighbours_A": {"C": [1.75, 1.75, 1.75]}, "guest_hirshfeld_moment_muB": 0.45, "guest_bader_charge_e": 0.64, "largest_move_of_a_sheet_atom_A": 0.52, "cell_moment_muB": {"r²SCAN+rVV10": 1.0, "HSE06+rVV10": 1.0, "rev-vdW-DF2": 1.0, "RPBE": 1.0}, "work_function_of_the_upper_face_eV": 4.07}, "top_of_the_path": {"height_A": -0.19, "nearest_neighbours_A": {"C": [1.66, 1.67, 1.67]}, "guest_hirshfeld_moment_muB": 0.0, "guest_bader_charge_e": 0.5, "largest_move_of_a_sheet_atom_A": 0.64, "cell_moment_muB": {"r²SCAN+rVV10": 0.0, "HSE06+rVV10": 0.0, "rev-vdW-DF2": 0.0, "RPBE": 0.0}, "work_function_of_the_upper_face_eV": 4.63, "energy_of_bending_the_sheet_alone_eV": 1.32}, "path": {"about": "From above to below, in r²SCAN+rVV10, without the finer mesh. Energies count from the landing from above, and the images' include the smearing's entropy.", "steps": [{"minimum_eV": 0.0, "height_A": 1.05, "nearest_neighbours_A": {"C": [1.75, 1.75, 1.75]}}, {"hop": "climbed", "top_eV": 2.8, "images_height_A": [1.05, 0.95, 0.77, -0.19, -1.05], "images_eV": [0.0, 0.18, 0.63, 2.8, 0.0], "images_cell_moment_muB": [1.0, 1.0, 1.0, 0.0, 1.0]}, {"minimum_eV": 0.0, "height_A": -1.05, "nearest_neighbours_A": {"C": [1.75, 1.75, 1.75]}}], "crosses_this_far_from_the_axis_A": 0.0}, "structures": {"about": "Cartesian positions in Å, from r²SCAN+rVV10, of the guest and of 24 of the sheet's atoms about its way.", "cell": [[14.728, 0.0, 0.0], [-7.364, 12.755, 0.0], [0.0, 0.0, 14.0]], "empty": ["C 1.19 -0.51 0.00", "C -1.14 1.99 0.00", "C 0.15 1.29 0.00", "C -1.18 3.46 0.00", "C 1.15 -1.98 0.00", "C 2.40 -2.75 0.00", "C 2.46 0.05 0.00", "C 3.68 -0.68 0.00", "C 1.28 2.10 0.00", "C 2.53 1.46 0.00", "C 0.02 4.21 0.00", "C 1.25 3.53 0.00", "C 3.66 -2.09 0.00", "C 3.73 2.15 0.00", "C -3.73 -0.74 0.00", "C -3.72 -2.15 0.00", "C -2.50 -2.86 0.00", "C -2.50 -0.04 0.00", "C -1.37 -0.79 0.00", "C -3.65 2.10 0.00", "C -2.43 1.38 0.00", "C 0.00 -4.21 0.00", "C -1.28 -2.15 0.00", "C -0.02 -2.79 0.00"], "landing_from_above": ["Co 0.00 0.00 1.31", "C 1.32 -0.76 0.44", "C -1.24 2.15 0.24", "C 0.00 1.52 0.44", "C -1.23 3.56 0.06", "C 1.24 -2.15 0.23", "C 2.47 -2.85 0.06", "C 2.48 0.00 0.23", "C 3.70 -0.71 0.05", "C 1.24 2.15 0.23", "C 2.47 1.42 0.18", "C 0.00 4.26 0.02", "C 1.23 3.56 0.06", "C 3.69 -2.13 0.01", "C 3.68 2.13 0.03", "C -3.70 -0.71 0.07", "C -3.69 -2.13 0.02", "C -2.47 -2.85 0.07", "C -2.48 0.00 0.24", "C -1.32 -0.76 0.45", "C -3.68 2.13 0.04", "C -2.47 1.42 0.19", "C 0.00 -4.25 0.04", "C -1.24 -2.15 0.24", "C 0.00 -2.85 0.19"], "top_of_the_path": ["Co 0.00 0.00 -0.52", "C 1.44 -0.83 -0.49", "C -1.27 2.20 -0.31", "C 0.00 1.66 -0.48", "C -1.25 3.59 -0.10", "C 1.27 -2.20 -0.32", "C 2.49 -2.88 -0.11", "C 2.54 0.00 -0.31", "C 3.74 -0.72 -0.10", "C 1.27 2.20 -0.31", "C 2.49 1.43 -0.26", "C 0.00 4.28 -0.04", "C 1.25 3.59 -0.10", "C 3.71 -2.14 -0.04", "C 3.69 2.13 -0.07", "C -3.74 -0.72 -0.11", "C -3.71 -2.14 -0.04", "C -2.49 -2.88 -0.11", "C -2.54 0.00 -0.31", "C -1.44 -0.83 -0.49", "C -3.69 2.13 -0.06", "C -2.48 1.43 -0.26", "C 0.00 -4.26 -0.07", "C -1.27 -2.20 -0.32", "C 0.00 -2.87 -0.26"]}, "run_times": ["relaxation with r²SCAN+rVV10 in our DFT code (2 atoms): 4 s on 8 vCPUs (AMD EPYC).", "starting structures, relaxed by the learned potential PET-MAD-S 1.6 (71 atoms): 60 s on 4 vCPUs (AMD EPYC).", "r²SCAN+rVV10 relaxations in our DFT code, with searches for lower electronic states, 17 runs (71 to 72 atoms): 118 to 320 s each on 16 vCPUs (AMD EPYC).", "a search for resting places and paths, by the learned potential PET-MAD-S 1.6 (72 atoms): 811 s on 8 vCPUs (AMD EPYC).", "r²SCAN+rVV10 climbing elastic band in our DFT code, with a search for lower electronic states at its top (72 atoms): 538 s on 16 vCPUs (AMD EPYC).", "single points in our DFT code, with searches for lower electronic states, by r²SCAN+rVV10, rev-vdW-DF2, RPBE, 4 runs (1 to 72 atoms): 174 to 300 s each on 16 vCPUs (AMD EPYC).", "HSE06+rVV10 single point in our DFT code, started from r²SCAN+rVV10's, with searches for lower electronic states (72 atoms): 29 s on one H100.", "HSE06+rVV10 single point in our DFT code, started from r²SCAN+rVV10's, with searches for lower electronic states, 3 runs (1 to 72 atoms): 32 to 41 s each on one H200.", "single points in our DFT code, with searches for lower electronic states, by r²SCAN+rVV10 (71 atoms): 80 s on 16 vCPUs (AMD EPYC).", "r²SCAN+rVV10 relaxation of the solid metal in our DFT code (2 atoms): 12 s on 8 vCPUs (AMD EPYC)."]}